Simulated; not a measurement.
{"formula": "Cs3PuO4(OH)2·3H2O", "space_group": "C2/c", "property": "phonon spectrum", "method": {"name": "harmonic phonons by finite displacements in r²SCAN", "program": "The DFT code for the forces and phonopy 4.13 for the interpolation, with our own scripts for the force constants and sums", "known_error": "In our tests of r²SCAN on magnetic insulators, mostly with a U, the highest optical frequency at Γ, without any longitudinal shift, was typically 1% from the measured one and at worst 35% (17 crystals), and the entropy, which lacks the spins' part, up to 22% too low (4)."}, "notes": ["The force constants are from frozen waves at 6 distinct wavevectors, on a superlattice that is at least 16 Å across.", "The LO–TO splitting is from Born charges and ε∞ found by perturbation theory with PBEsol+U, on the crystal as relaxed in PBEsol+U, with a U of 4 eV on Pu, so the longitudinal modes and the highest frequency are less sure than the rest.", "The optical frequencies at Γ are without the shift of the longitudinal modes.", "The sums over the modes are given whether or not the crystal survives to each temperature, and leave out anharmonicity, thermal expansion and the spins' part.", "An instability between the calculated wavevectors could be missed, as could a weak one to a uniform strain.", "The Debye temperature is that of a Debye spectrum with the same mean frequency, and can lie far from the usual one, which rests on the sound waves.", "The dispersion's lines are in the reciprocal axes of the conventional cell, and run from Γ up to the wave that doubles the primitive cell. A point with * is interpolated, which is least sure for the lowest branches, and can make a real mode imaginary. At ζ = 0 the longitudinal modes have their shift for that direction. Only the lowest and the highest modes are listed, and … stands for the rest.", "Wavevectors q are in the reciprocal axes of the conventional cell.", "The vibrations are calculated without spin–orbit coupling, which can shift them with such heavy atoms.", "We haven't tested the vibrations of any compound of Np, Pu, Am or Cm against measurement.", "The remaining notes are on the crystal's structure and ground state.", "A partly filled 5f shell has several states in r²SCAN, and a calculation can end in one that is up to 0.1 eV per atom above the lowest, with another gap and another ranking of the magnetic orders.", "r²SCAN puts the filled 5f levels of plutonium too high and the empty ones too low, so the real gap may be much wider than r²SCAN's, as it was by 1.5 to 2 eV in our tests of three dioxides.", "With spin–orbit coupling a gap in r²SCAN is usually too narrow, so it needn't be nearer the real one than the gap without.", "r²SCAN can choose the wrong magnetic order, or give one to a crystal that really has none."], "caution": "The crystal's structure or ground state is in some doubt; see the notes after the results.", "structure": {"cell": {"a": 12.56, "b": 11.458, "c": 8.013, "beta": 92}, "sites": [["Cs", "4e", 0, 0.0645, 0.25], ["Cs", "8f", 0.1987, 0.4093, 0.4528], ["Pu", "4c", 0.25, 0.25, 0], ["O", "4e", 0, 0.5204, 0.25], ["O", "8f", 0.0714, 0.1832, 0.5829], ["O", "8f", 0.0782, 0.3424, -0.0067], ["O", "8f", 0.1869, 0.1237, 0.8844], ["O", "8f", 0.2223, 0.1805, 0.2032], ["H", "8f", 0.0137, 0.2419, 0.5644], ["H", "8f", 0.0304, 0.4263, 0.8382], ["H", "8f", 0.0594, 0.3843, 0.0929], ["H", "8f", 0.0971, 0.1875, 0.6986]], "relaxed_in": "r²SCAN", "starting_structure": "a measured one from the Crystallography Open Database"}, "values": {"has_imaginary_modes": false, "highest_frequency_cm-1": 3719, "optical_frequencies_at_gamma_cm-1": [40, 40, 44, 45, 47, 47, 48, 49, 56, 56, 56, 58, 64, 65, 66, 67, 70, 74, 77, 81, 81, 86, 98, 102, 111, 112, 113, 121, 127, 131, 133, 142, 146, 155, 158, 162, 170, 182, 182, 193, 195, 197, 203, 205, 209, 245, 253, 262, 265, 265, 270, 277, 279, 284, 296, 301, 306, 315, 325, 335, 335, 341, 345, 349, 357, 358, 360, 499, 509, 564, 564, 593, 594, 598, 612, 636, 656, 664, 687, 694, 699, 715, 723, 733, 736, 740, 745, 746, 764, 782, 792, 898, 905, 918, 922, 929, 950, 958, 988, 994, 1013, 1601, 1601, 1644, 1646, 1737, 1744, 2987, 2992, 3026, 3031, 3105, 3106, 3118, 3123, 3597, 3599, 3600, 3609, 3703, 3704, 3713, 3715], "highest_longitudinal_frequency_at_gamma_cm-1": 3719, "frequencies_at_zone_boundary_cm-1": {"q = (1/2, 1/2, 0)": [26, 27, 32, 32, 39, 42, 45, 47, 47, 51, 53, 54, 56, 59, 62, 62, 66, 68, 70, 71, 74, 76, 81, 85, 87, 93, 106, 110, 111, 117, 121, 122, 136, 141, 144, 152, 155, 157, 166, 168, 181, 182, 192, 194, 198, 201, 205, 207, 251, 255, 261, 262, 266, 271, 274, 279, 289, 290, 303, 311, 320, 328, 335, 337, 344, 349, 349, 354, 363, 364, 505, 506, 561, 571, 584, 598, 607, 607, 639, 666, 683, 684, 686, 697, 721, 724, 736, 736, 741, 753, 759, 765, 780, 788, 898, 906, 919, 922, 931, 949, 956, 989, 999, 1014, 1601, 1601, 1644, 1646, 1738, 1744, 2988, 2990, 3027, 3042, 3102, 3121, 3125, 3127, 3598, 3598, 3606, 3606, 3703, 3704, 3713, 3716], "q = (0, 0, 1/2)": [26, 26, 32, 32, 47, 47, 50, 50, 54, 54, 56, 56, 59, 59, 60, 60, 65, 65, 68, 68, 71, 71, 82, 82, 93, 93, 109, 109, 112, 112, 122, 122, 137, 137, 143, 143, 157, 157, 164, 164, 182, 182, 191, 191, 199, 199, 208, 208, 254, 254, 261, 261, 267, 267, 279, 279, 291, 291, 306, 306, 317, 317, 336, 336, 345, 345, 352, 352, 360, 360, 508, 508, 574, 574, 586, 586, 612, 612, 634, 634, 686, 686, 694, 694, 720, 720, 737, 737, 754, 754, 759, 759, 793, 793, 905, 905, 916, 916, 936, 936, 981, 981, 1002, 1002, 1603, 1603, 1645, 1645, 1741, 1741, 2995, 2995, 3028, 3028, 3109, 3109, 3123, 3123, 3598, 3598, 3611, 3611, 3704, 3704, 3714, 3714], "q = (1, 0, 0)": [29, 32, 34, 39, 39, 41, 42, 47, 51, 52, 54, 57, 58, 63, 63, 64, 65, 67, 71, 73, 74, 75, 77, 77, 82, 101, 102, 108, 111, 118, 124, 131, 131, 140, 145, 151, 152, 158, 166, 169, 181, 182, 192, 193, 199, 203, 203, 207, 249, 259, 264, 264, 266, 268, 272, 281, 288, 295, 298, 309, 310, 334, 335, 336, 345, 348, 355, 358, 359, 366, 498, 515, 556, 578, 578, 597, 608, 631, 637, 638, 680, 689, 701, 702, 712, 726, 727, 736, 738, 760, 764, 768, 777, 779, 900, 906, 921, 922, 935, 948, 954, 989, 999, 1014, 1601, 1601, 1645, 1646, 1738, 1745, 2988, 2989, 3029, 3038, 3106, 3109, 3125, 3142, 3598, 3600, 3600, 3609, 3703, 3704, 3713, 3716], "q = (1/2, 1/2, 1/2)": [32, 32, 37, 42, 42, 44, 47, 49, 49, 51, 52, 55, 56, 58, 62, 64, 66, 66, 69, 70, 72, 74, 82, 83, 86, 96, 101, 108, 112, 114, 125, 131, 131, 138, 143, 145, 156, 158, 162, 169, 181, 185, 189, 194, 198, 202, 204, 210, 251, 255, 261, 266, 267, 269, 273, 284, 284, 295, 300, 306, 313, 324, 334, 337, 345, 347, 349, 358, 358, 361, 507, 514, 569, 580, 583, 592, 605, 613, 633, 644, 673, 682, 688, 711, 715, 723, 734, 736, 740, 753, 764, 767, 782, 794, 905, 906, 916, 918, 935, 936, 979, 982, 1003, 1003, 1602, 1603, 1644, 1645, 1741, 1741, 2990, 2991, 3031, 3032, 3104, 3110, 3119, 3136, 3598, 3600, 3602, 3613, 3703, 3704, 3714, 3715], "q = (1, 0, 1/2)": [40, 40, 42, 42, 43, 43, 48, 48, 49, 49, 56, 56, 58, 58, 60, 60, 64, 64, 70, 70, 74, 74, 80, 80, 93, 93, 104, 104, 114, 114, 121, 121, 138, 138, 146, 146, 157, 157, 166, 166, 183, 183, 193, 193, 200, 200, 205, 205, 254, 254, 262, 262, 272, 272, 275, 275, 291, 291, 304, 304, 318, 318, 335, 335, 348, 348, 351, 351, 362, 362, 511, 511, 575, 575, 590, 590, 607, 607, 641, 641, 684, 684, 686, 686, 727, 727, 734, 734, 750, 750, 764, 764, 784, 784, 906, 906, 917, 917, 936, 936, 980, 980, 1003, 1003, 1602, 1602, 1645, 1645, 1741, 1741, 2990, 2990, 3031, 3031, 3106, 3106, 3132, 3132, 3598, 3598, 3607, 3607, 3703, 3703, 3715, 3715]}, "dispersion_cm-1": {"(ζ, 0, 0)": {"ζ = 0": [0, 0, 0, 40, 40, 44, 45, 47, 47, 48, 49, 56, 56, 57, 58, 64, 65, "…", 3609, 3704, 3705, 3713, 3715], "ζ = 1/2*": [20, 20, 35, 37, 41, 43, 44, 46, 47, 50, 53, 55, 55, 60, 61, "…", 3609, 3704, 3705, 3713, 3716], "ζ = 1": [29, 32, 34, 39, 39, 41, 42, 47, 51, 52, 54, 57, 58, 63, 63, "…", 3609, 3703, 3704, 3713, 3716]}, "(0, ζ, 0)": {"ζ = 0": [0, 0, 0, 40, 41, 44, 45, 47, 48, 49, 49, 56, 56, 56, 58, 64, 65, 66, "…", 3609, 3703, 3704, 3713, 3719], "ζ = 1/2*": [19, 22, 34, 37, 40, 42, 42, 44, 50, 53, 53, 56, 57, 58, 61, 64, "…", 3609, 3702, 3704, 3713, 3717], "ζ = 1": [29, 32, 34, 39, 39, 41, 42, 47, 51, 52, 54, 57, 58, 63, 63, "…", 3609, 3703, 3704, 3713, 3716]}, "(0, 0, ζ)": {"ζ = 0": [0, 0, 0, 40, 40, 45, 46, 47, 47, 48, 49, 56, 56, 58, 58, 64, 65, "…", 3617, 3704, 3707, 3713, 3715], "ζ = 1/4*": [15, 15, 32, 39, 40, 44, 46, 49, 50, 52, 52, 55, 56, 58, 58, "…", 3614, 3704, 3706, 3713, 3715], "ζ = 1/2": [26, 26, 32, 32, 47, 47, 50, 50, 54, 54, 56, 56, 59, 59, 60, 60, 65, 65, 68, 68, 71, 71, 82, 82, 93, 93, 109, 109, 112, 112, "…", 3123, 3123, 3598, 3598, 3611, 3611, 3704, 3704, 3714, 3714]}}, "density_of_states": {"bin_width_cm-1": 200, "percent_of_modes": [36, 20, 5, 14, 7, 1, 0, 0, 5, 0, 0, 0, 0, 0, 2, 5, 0, 2, 5]}, "mean_frequency_cm-1": 802, "mean_frequency_by_element_cm-1": {"Cs": 61, "Pu": 155, "O": 356, "H": 1662}, "debye_temperature_of_the_mean_frequency_K": 1538, "widest_gap_cm-1": 1242, "branch_groups": [{"branches": 40, "range_cm-1": [0, 174], "kinetic_energy_percent": {"Cs": 45, "O": 42, "Pu": 11}}, {"branches": 8, "range_cm-1": [181, 210], "kinetic_energy_percent": {"O": 90}}, {"branches": 22, "range_cm-1": [245, 366], "kinetic_energy_percent": {"O": 91}}, {"branches": 2, "range_cm-1": [498, 515], "kinetic_energy_percent": {"O": 84, "H": 16}}, {"branches": 20, "range_cm-1": [556, 770], "kinetic_energy_percent": {"H": 66, "O": 31}}, {"branches": 2, "range_cm-1": [777, 797], "kinetic_energy_percent": {"H": 86, "O": 12}}, {"branches": 2, "range_cm-1": [898, 906], "kinetic_energy_percent": {"H": 98}}, {"branches": 8, "range_cm-1": [916, 1014], "kinetic_energy_percent": {"H": 96}}, {"branches": 2, "range_cm-1": [1601, 1603], "kinetic_energy_percent": {"H": 95}}, {"branches": 2, "range_cm-1": [1644, 1647], "kinetic_energy_percent": {"H": 95}}, {"branches": 2, "range_cm-1": [1737, 1745], "kinetic_energy_percent": {"H": 95}}, {"branches": 2, "range_cm-1": [2987, 3001], "kinetic_energy_percent": {"H": 92}}, {"branches": 2, "range_cm-1": [3026, 3065], "kinetic_energy_percent": {"H": 95}}, {"branches": 4, "range_cm-1": [3102, 3158], "kinetic_energy_percent": {"H": 94}}, {"branches": 4, "range_cm-1": [3597, 3625], "kinetic_energy_percent": {"H": 94}}, {"branches": 4, "range_cm-1": [3702, 3719], "kinetic_energy_percent": {"H": 94}}], "zero_point_energy_meV_per_atom": 149.1, "vibrational_free_energy_meV_per_atom": {"50 K": 148, "100 K": 145, "200 K": 132, "298 K": 113, "600 K": 24, "1000 K": -140}, "vibrational_entropy_J_per_K_mol_atoms": {"50 K": 3.7, "100 K": 8.5, "200 K": 16.1, "298 K": 21.8, "600 K": 34.0, "1000 K": 44.3}, "isochoric_heat_capacity_J_per_K_mol_atoms": {"50 K": 5.2, "100 K": 8.9, "200 K": 13.0, "298 K": 15.5, "600 K": 19.2, "1000 K": 21.2}, "isochoric_specific_heat_at_298_K_J_per_g_K": 0.409, "mean_on_site_force_constant_N_per_m": {"Cs": 37, "Pu": 899, "O": 324, "H": 250}, "rms_displacement_along_one_axis_at_298_K_Å": {"Cs": 0.151, "Pu": 0.111, "O": 0.157, "H": 0.191}, "rms_displacement_along_one_axis_at_0_K_Å": {"Cs": 0.049, "Pu": 0.033, "O": 0.075, "H": 0.139}, "rms_displacement_by_axis_at_298_K_Å": {"Cs": {"a": 0.153, "b": 0.148, "c": 0.153}, "Pu": {"a": 0.112, "b": 0.113, "c": 0.107}, "O": {"a": 0.157, "b": 0.161, "c": 0.155}, "H": {"a": 0.186, "b": 0.204, "c": 0.182}}}, "ground_state": {"method": "r²SCAN", "program": "dft", "energy_above_hull_meV_per_atom": 0, "magnetic_order": "ferromagnetic", "kind_of_order_is_decided_in_this_method": false}, "notes_on_the_results": {"notes": ["The zone's boundary is listed only where a wave doubles the cell. The softest mode there has 60% of its kinetic energy on Cs, 26% on Pu and 14% on O.", "The forces are those of its calculated ferromagnetic order at 0 K.", "The remaining notes are on the crystal's structure and ground state.", "The ground state's moments on plutonium are the spins alone, without the orbital moments that spin–orbit coupling brings. The real moments on plutonium, and their order, may be quite different, or they may vanish.", "The magnetic order is undecided, since the lowest states are too close to rank with confidence."]}, "run_times": {"this_property": ["r²SCAN single point, 296 runs (spin-polarised): from 75 s (42 atoms, 4×4×4 k-mesh) to 15 min (84 atoms, 32 k-points) on 16 vCPUs, summing to 40 h.", "PBEsol+U single point, 2 runs (42 atoms, 16 k-points, spin-polarised): 80 to 86 s each on 4 vCPUs.", "PBEsol+U single point (42 atoms, 80 k-points, spin-polarised): 69 s on 16 vCPUs (AMD EPYC).", "PBEsol+U search for the lowest filling of the orbitals (42 atoms, 9 k-points, spin-polarised, light settings): 33 s on 4 vCPUs (AMD EPYC).", "PBEsol+U relaxation (42 atoms, 16 k-points, spin-polarised, 10 steps): 3.5 min on 16 vCPUs (AMD EPYC).", "PBEsol+U single point with band energies, 2 runs (42 atoms, 80 k-points, spin-polarised): 62 s (bands at 27 k-points) and 72 s (bands at 51 k-points) on 16 vCPUs (AMD EPYC).", "PBEsol+U DFPT permittivity and Born charges with their ground state (42 atoms, 30 k-points, 60-point k-mesh for the field's response in a reduced basis, spin-polarised): 8.1 min on 16 vCPUs (AMD EPYC).", "phonopy, phonon spectrum and thermal properties from given force constants (42 atoms): 13 s on 4 vCPUs (AMD EPYC).", "phonopy, phonon density of states from given force constants (42 atoms): 4 s on 4 vCPUs (AMD EPYC).", "phonopy, phonon dispersion from given force constants (42 atoms): 2 s on 4 vCPUs (AMD EPYC).", "Together these used 650 vCPU-hours."]}}